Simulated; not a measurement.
{"formula": "KLiPu2Cl8", "space_group": "P2/m", "property": "magnetic ground state among collinear orders", "method": {"name": "r²SCAN+rVV10", "program": "dft", "known_error": "On compounds of Ce, Yb and the actinides in our tests, it told rightly whether a magnet has a net moment or is an antiferromagnet in 29 of 41, and gave moments to 30 of 43 that have no magnetic order."}, "notes": ["The moments are spins alone, and a site's is that within a sphere whose radius is about 0.4 of its atom's shortest bond.", "The values with spin–orbit coupling rest on a further run, with no atom moved and the spins started along c. All the others leave it out. A small change in an actinide's spin doesn't show that the coupling matters little.", "A partly filled 5f shell has several states in r²SCAN, and a calculation can end in one that is up to 0.1 eV per atom above the lowest, with another gap and another ranking of the magnetic orders.", "The moments on plutonium are the spins alone, without the orbital moment, which opposes the spin and is usually as large or larger. The real moments on plutonium, and their order, may be quite different, or they may vanish. With five 5f electrons plutonium's real moment is about 1 μB at most, and with six it is zero, so a larger spin here doesn't mean a larger real moment.", "r²SCAN puts the filled 5f levels of plutonium too high and the empty ones too low, so the real gap may be much wider than r²SCAN's, as it was by 1.5 to 2 eV in our tests of three dioxides.", "With spin–orbit coupling a gap in r²SCAN+rVV10 is usually too narrow, so it needn't be nearer the real one than the gap without."], "caution": "Some of these results are doubtful; see the notes after them.", "values": {"magnetic_order": "antiferromagnetic", "kind_of_order_is_decided_in_this_method": true, "net_moment_μB_per_formula_unit": 0.0, "site_moments_μB": {"Pu": [4.68, -4.68]}, "with_spin_orbit": {"sizes_of_spin_moments_μB": {"Pu": 4.51}}, "without_it_on_the_same_k_points": {"sizes_of_spin_moments_μB": {"Pu": 4.68}}, "list_of_orders": [{"order": "spins opposed in all of the Pu–Pu pairs at 4.12 Å, all at 4.43 Å, all at 6.27 Å and none at 6.41 Å", "energy_meV_per_magnetic_atom": -1.4}, {"order": "spins opposed in all of the Pu–Pu pairs at 4.12 Å, all at 4.43 Å, none at 6.27 Å and all at 6.41 Å", "energy_meV_per_magnetic_atom": -1.3}, {"order": "spins opposed in all of the Pu–Pu pairs at 4.12 Å, all at 4.43 Å, all at 6.27 Å and all at 6.41 Å", "energy_meV_per_magnetic_atom": -1.3}, {"order": "the ground state's order (spins opposed in all of the Pu–Pu pairs at 4.12 Å, all at 4.43 Å, none at 6.27 Å and none at 6.41 Å)", "energy_meV_per_magnetic_atom": -1.3}, {"order": "parallel spins", "energy_meV_per_magnetic_atom": 0}]}, "structure": {"cell": {"a": 6.275, "b": 8.552, "c": 6.414, "beta": 93.6}, "sites": [["K", "1a", 0, 0, 0], ["Li", "1b", 0, 0.5, 0], ["Pu", "2l", 0.5, 0.2592, 0.5], ["Cl", "2m", 0.2733, 0, 0.6271], ["Cl", "2n", 0.2646, 0.5, 0.6556], ["Cl", "4o", 0.2413, 0.2841, 0.1562]], "relaxed_in": "r²SCAN+rVV10", "starting_structure": "a calculated one from the Alexandria database"}, "ground_state": {"method": "r²SCAN+rVV10", "program": "dft", "energy_above_hull_meV_per_atom": 94}, "notes_on_the_results": {"notes": ["By their coarse meshes of k-points, the list's energies can be several meV off.", "Spins are opposed in all of the Pu–Pu pairs at 4.12 Å and in all at 4.43 Å. The spins form alternating (010) layers, 4.1 to 4.4 Å apart.", "This is the lowest state found from 16 collinear starts. The list's distances and energies, per Pu, are from rougher runs with fewer k-points, on the structure relaxed from parallel spins. With the full k-points, and relaxed only where that promised a gain, this state lies 1.1 meV per Pu below parallel spins. Relaxing this order promised next to no gain, so its structure is the one to which the parallel start relaxed. The order that is lowest in the list has no final run to set against this one, so the pattern of the opposed spins is in doubt. The list leaves out further states, from −0.6 up."]}}